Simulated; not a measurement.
{"formula": "IrPd3", "space_group": "I4/mmm", "property": "plasma frequency and Fermi velocity", "method": {"name": "r²SCAN", "program": "The DFT code and BoltzTraP2 26.3.1", "known_error": "In our tests on 28 metals, its plasma frequencies missed the measured ones by 13% in the median and were mostly too high, most of all in the magnets Fe and FeSn, at 1.7 and 2.6 times the measured."}, "notes": ["BoltzTraP2 interpolated the bands from 5517 irreducible k-points. The sums over the Fermi surface are at 300 K, without spin–orbit coupling. The plasma frequency is Drude's, unscreened. All electrons are taken to have one mean free path λ, which isn't calculated. Correlations that make electrons heavier are left out."], "caution": "The crystal's structure or ground state is in some doubt; see the notes after the results.", "values": {"plasma_frequency_eV": 5.32, "rms_fermi_velocity_1e5_m_per_s": 3.41, "resistivity_times_mean_free_path_1e-16_ohm_m2": 6.99, "lowest_plasma_frequency_eV": 3.92, "highest_plasma_frequency_eV": 5.89, "resistivity_times_mean_free_path_along_best_axis_1e-16_ohm_m2": 6.06, "resistivity_times_mean_free_path_along_worst_axis_1e-16_ohm_m2": 10.0}, "structure": {"cell": {"a": 3.906, "c": 7.675}, "sites": [["Ir", "2a", 0, 0, 0], ["Pd", "2b", 0, 0, 0.5], ["Pd", "4d", 0, 0.5, 0.25]], "relaxed_in": "r²SCAN", "starting_structure": "a calculated one from the Materials Project"}, "ground_state": {"method": "r²SCAN", "program": "dft", "energy_above_hull_meV_per_atom": 153, "magnetic_order": "none"}, "notes_on_the_results": {"notes": ["The plasma frequency is 5.89 eV in the ab plane and 3.92 along c, with a root mean square of 5.32. On their own k-mesh, these sums have 1.36 states per eV and atom at the Fermi level.", "The resistivity times λ is 6.06 × 10⁻¹⁶ Ω m² in the ab plane and 10.0 along c, with a harmonic mean of 6.99.", "The remaining notes are on the crystal's structure and ground state.", "Learned potentials relaxed some other structures of this formula and put them higher, and DFT didn't calculate them, so one may still be lower."]}, "run_times": {"this_property": ["r²SCAN single point with band energies, 7 runs (4 atoms, 800 k-points): from 11 s (bands at 114 k-points) to 26 s (bands at 725 k-points) on 4 vCPUs (Intel Xeon), summing to 2.3 min.", "r²SCAN single point with band energies, 6 runs (4 atoms, 800 k-points): from 4 s (bands at 1,021 k-points) to 12 s (bands at 1,379 k-points) on 16 vCPUs, summing to 59 s.", "BoltzTraP2, band interpolation and Boltzmann transport, 4 runs (4 atoms, 7 bands): from 7 s (114 irreducible k-points) to 34 s (2,041 irreducible k-points) on 4 vCPUs (Intel Xeon), summing to 63 s.", "BoltzTraP2, band interpolation and Boltzmann transport (4 atoms, 7 bands, 5,517 irreducible k-points): 2.0 min on 32 vCPUs (AMD EPYC).", "Together these used 95 vCPU-minutes."]}}